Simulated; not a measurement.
{"formula": "Sc4Hf4Zr", "space_group": "C2/m", "property": "plasma frequency and Fermi velocity", "method": {"name": "r²SCAN", "program": "The DFT code and BoltzTraP2 26.3.1", "known_error": "In our tests on 28 metals, its plasma frequencies missed the measured ones by 13% in the median and were mostly too high, most of all in the magnets Fe and FeSn, at 1.7 and 2.6 times the measured."}, "notes": ["BoltzTraP2 interpolated the bands from 706 irreducible k-points. The sums over the Fermi surface are at 300 K, without spin–orbit coupling. The plasma frequency is Drude's, unscreened. All electrons are taken to have one mean free path λ, which isn't calculated. Correlations that make electrons heavier are left out."], "structure": {"cell": {"a": 15.48, "b": 3.204, "c": 8.636, "beta": 101.14}, "sites": [["Sc", "4i", 0.1515, 0, 0.5797], ["Sc", "4i", 0.1736, 0, 0.2349], ["Hf", "4i", 0.3355, 0, 0.083], ["Hf", "4i", 0.4905, 0, 0.6773], ["Zr", "2a", 0, 0, 0]], "relaxed_in": "r²SCAN", "starting_structure": "a calculated one from the Alexandria database"}, "values": {"plasma_frequency_eV": 2.52, "rms_fermi_velocity_1e5_m_per_s": 2.5, "resistivity_times_mean_free_path_1e-16_ohm_m2": 20.3, "lowest_plasma_frequency_eV": 1.59, "highest_plasma_frequency_eV": 3.34, "resistivity_times_mean_free_path_along_best_axis_1e-16_ohm_m2": 11.7, "resistivity_times_mean_free_path_along_worst_axis_1e-16_ohm_m2": 46.0}, "ground_state": {"method": "r²SCAN", "program": "dft", "energy_above_hull_meV_per_atom": 46, "magnetic_order": "none"}, "notes_on_the_results": {"notes": ["The plasma frequency is 3.34 eV along b, 2.32 along a and 1.59 normal to the ab plane, with a root mean square of 2.52. On their own k-mesh, these sums have 0.91 states per eV and atom at the Fermi level.", "The resistivity times λ is 11.7 × 10⁻¹⁶ Ω m² along b, 24.6 along a and 46.0 normal to the ab plane, with a harmonic mean of 20.3."]}, "run_times": {"this_property": ["r²SCAN single point with band energies, 5 runs (9 atoms, 240 k-points): from 10 s (bands at 128 k-points) to 45 s (bands at 320 k-points) on 16 vCPUs, summing to 2.3 min.", "BoltzTraP2, band interpolation and Boltzmann transport, 3 runs (9 atoms, 8 bands): from 3 s (300 irreducible k-points) to 6 s (706 irreducible k-points) on 4 vCPUs (AMD EPYC), summing to 14 s.", "Together these used 38 vCPU-minutes."]}}